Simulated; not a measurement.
{"series": "CH3N(CH)CH2CN(CH3)CH3*, on the clean faces of conductors", "what_changes": "the face", "about": "These values are gathered from the members' own records, and the series may have further members that aren't given here. A pair of members is compared in the methods that have both. The methods disagree on it if two put it in opposite orders, each by more than any stated margin, and it's otherwise too close to tell if one is within that margin. Signs are counted likewise. A percentage is null where the mean size is within the margin. Agreement between methods doesn't show that they're right.", "quantities": [{"quantity": "the energy of 6 CH4(g) + 2 NH3(g) → CH3N(CH)CH2CN(CH3)CH3* + 9 H2(g), in eV", "methods_and_checks": ["Plane-wave PAW DFT. rev-vdW-DF2 made the structures and vibrations, from starts that learned potentials proposed, and r²SCAN+rVV10, optB88-vdW and RPBE are single points on those structures. optB88-vdW is close kin to rev-vdW-DF2, so their agreement shows little, and RPBE has no dispersion, so it binds large fragments too weakly. A star marks what is adsorbed. Each fragment is alone in its cell on a clean face, where a film that grows is crowded and rough. Energies are electronic, with no zero-point energy unless they say so. Against 9 binding energies of H, O and small molecules on Ru, Rh and Ir, derived from measurements, the mean absolute error was 0.33 eV (29% of the mean size) in rev-vdW-DF2, 0.49 (43%) in r²SCAN+rVV10, 0.33 (29%) in optB88-vdW and 0.29 (25%) in RPBE. In rev-vdW-DF2, all of them were too strong. RPBE's error is mostly that of NH₃ and two alkanes, which it binds too weakly or not at all. In rev-vdW-DF2, 7 differences between them of over 0.2 eV (0.61 on average) were 25% off, and 100% had the right sign. So rev-vdW-DF2 missed our pass mark (0.2 eV and 25%, with differences under 50% off and 85% right in sign). Trends between faces are barely tested. No measured case had a halogen, a precursor or a large ligand, or was on Mo or a compound."], "members": [{"member": "Co(0001)", "rev-vdW-DF2": 5.78, "r²SCAN+rVV10": 6.79, "optB88-vdW": 5.85, "RPBE": 9.36}, {"member": "Ni(111)", "rev-vdW-DF2": 5.78, "r²SCAN+rVV10": 6.47, "optB88-vdW": 5.77, "RPBE": 9.25}], "agreement": {"margin": 0.05, "all methods but RPBE": {"on_each_member's_sign": {"agree": 2, "disagree": 0}, "on_each_pair's_order": {"agree": 0, "disagree": 0, "too_close_to_tell": 1}}, "all methods": {"on_each_member's_sign": {"agree": 2, "disagree": 0}, "on_each_pair's_order": {"agree": 0, "disagree": 0, "too_close_to_tell": 1}}, "r²SCAN+rVV10 against rev-vdW-DF2": {"on_each_member's_sign": {"agree": 2, "disagree": 0}, "on_each_pair's_order": {"agree": 0, "disagree": 0, "too_close_to_tell": 1}, "mean_difference": 0.85, "mean_absolute_difference_as_percent_of_the_mean_size": 14.7, "mean_absolute_difference_in_changes_between_members_as_percent_of_their_mean_size": null}, "optB88-vdW against rev-vdW-DF2": {"on_each_member's_sign": {"agree": 2, "disagree": 0}, "on_each_pair's_order": {"agree": 0, "disagree": 0, "too_close_to_tell": 1}, "mean_difference": 0.03, "mean_absolute_difference_as_percent_of_the_mean_size": 0.7, "mean_absolute_difference_in_changes_between_members_as_percent_of_their_mean_size": null}, "RPBE against rev-vdW-DF2": {"on_each_member's_sign": {"agree": 2, "disagree": 0}, "on_each_pair's_order": {"agree": 0, "disagree": 0, "too_close_to_tell": 1}, "mean_difference": 3.52, "mean_absolute_difference_as_percent_of_the_mean_size": 61.0, "mean_absolute_difference_in_changes_between_members_as_percent_of_their_mean_size": null}}}]}